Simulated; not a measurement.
{"material": "Bi(0001) on CoSi₂(110) (fluorite structure)", "family": "metal films on silicides and a germanide", "design": {"metal": "Bi(0001)", "substrate": "CoSi2(110)"}, "interface": "Bi(0001) on CoSi₂(110) (fluorite structure)", "metal_structure": "α-arsenic", "model": "A clean film on a clean face, at 0 K. It is strained to a common cell with at least six of its atoms to a layer, and never to a smaller one or a multiple of that, even where the two lattices match, so it usually meets the face at many different sites. The work of adhesion is the work to part them, or twice the metal's surface energy if that is less. The contact angle follows from it by the Young–Dupré equation.", "method": "r²SCAN+rVV10 with PAW at 450 eV, in the DFT code. The learned potential PET-MAD searched for the face's reconstruction and the film's placing, and DFT relaxed the lowest that it found, with the ceramic's lower half held and the film's outer layers rigid. There is no dipole correction. Each material's crystal and surface energy, and an insulator's band edges, were calculated once beforehand, and aren't among this design's timed runs.", "check_against_measurements": {"summary": "No measurement of wetting was found for these crystals, so the values are unchecked. On insulating oxides and halides, the same method's changes were 0.73 J/m² off, against 0.84 for predicting none.", "properties": {}}, "warnings": ["There is no spin–orbit coupling, which weakens the bonds of metallic bismuth, and lowers the conduction edge of a compound of lead or bismuth."], "work_of_adhesion_J_per_m2": 0.62, "work_to_part_J_per_m2": 1.11, "work_to_part_before_sides_relax_J_per_m2": 1.2, "work_to_part_by_PET_MAD_J_per_m2": 0.71, "given_back_as_sides_relax_J_per_m2": {"film": 0.08, "ceramic": 0.02}, "contact_angle_degrees": 0, "metal_surface_energy_J_per_m2": 0.31, "ceramic_surface_energy_mean_of_both_faces_J_per_m2": 2.19, "first_layer_above_highest_ceramic_atom_angstrom": 2.36, "first_layer_to_nearest_ceramic_atom": {"Bi–Si": {"least_angstrom": 3.03, "mean_angstrom": 3.21, "film_atoms": 7, "film_atoms_near_the_least": 5, "near_means_within_angstrom": 0.35}, "Bi–Co": {"least_angstrom": 2.6, "mean_angstrom": 2.81, "film_atoms": 7, "film_atoms_near_the_least": 6, "near_means_within_angstrom": 0.35}}, "in_the_top_angstrom_of_a_cell_of_the_bare_face": "1 Co and 2 Si", "area_angstrom2": 119.5, "film_principal_strains": [0.0064, -0.0413], "angle_as_laid_between_film_shortest_in_plane_bond_and_face_shortest_repeat_degrees": 31.2, "k_mesh": [4, 2, 1], "crystals": ["CoSi₂ is indexed in Fm-3m, with a = 5.308 Å, as DFT relaxed it. It started from the Crystallography Open Database's entry 1008148, which PET-MAD relaxed first.", "Bi is indexed in R-3m, with a = 4.521 Å, c = 12.034 Å, as DFT relaxed it. It started from the Crystallography Open Database's entry 9009658, which PET-MAD relaxed first."], "structure_relaxed_by_PET_MAD": {"cell_angstrom": [[-7.506, 0.0, 0.0], [-3.753, -15.923, 0.0], [0.0, 0.0, 30.868]], "elements": ["Si", "Si", "Si", "Si", "Si", "Si", "Si", "Si", "Si", "Si", "Si", "Si", "Co", "Co", "Co", "Co", "Co", "Co", "Si", "Si", "Si", "Si", "Si", "Si", "Si", "Si", "Si", "Si", "Si", "Si", "Co", "Co", "Co", "Co", "Co", "Co", "Si", "Si", "Si", "Si", "Si", "Si", "Si", "Si", "Si", "Si", "Si", "Si", "Co", "Co", "Co", "Co", "Co", "Co", "Si", "Si", "Si", "Si", "Si", "Si", "Si", "Si", "Si", "Si", "Si", "Si", "Co", "Co", "Co", "Co", "Co", "Co", "Si", "Si", "Si", "Si", "Si", "Si", "Si", "Si", "Si", "Si", "Si", "Si", "Co", "Co", "Co", "Co", "Co", "Co", "Bi", "Bi", "Bi", "Bi", "Bi", "Bi", "Bi", "Bi", "Bi", "Bi", "Bi", "Bi", "Bi", "Bi", "Bi", "Bi", "Bi", "Bi", "Bi", "Bi", "Bi", "Bi", "Bi", "Bi", "Bi", "Bi", "Bi", "Bi", "Bi", "Bi", "Bi", "Bi", "Bi", "Bi", "Bi", "Bi", "Bi", "Bi", "Bi", "Bi", "Bi", "Bi"], "positions_angstrom": [[-5.623, -6.621, 5.572], [-5.623, -1.313, 5.572], [-1.87, -6.621, 5.572], [-1.87, -1.313, 5.572], [-5.623, -11.928, 5.572], [-9.376, -11.928, 5.572], [-5.623, -9.295, 5.571], [-5.623, -3.987, 5.571], [-9.376, -9.295, 5.571], [-1.87, -3.987, 5.571], [-5.623, -14.602, 5.571], [-9.376, -14.602, 5.571], [-7.499, -10.612, 5.5], [-7.499, -5.304, 5.5], [-3.746, -10.612, 5.5], [-3.746, -5.304, 5.5], [-7.499, -15.92, 5.5], [-11.252, -15.92, 5.5], [-7.502, -9.299, 7.375], [-7.502, -3.991, 7.375], [-3.749, -9.299, 7.375], [-3.749, -3.991, 7.375], [-7.502, -14.607, 7.375], [-3.749, -14.607, 7.375], [-7.502, -6.62, 7.374], [-7.502, -1.312, 7.374], [-3.749, -6.62, 7.374], [-3.749, -1.312, 7.374], [-7.502, -11.928, 7.374], [-3.749, -11.928, 7.374], [-5.626, -7.959, 7.408], [-5.626, -2.652, 7.408], [-9.379, -7.959, 7.408], [-1.873, -2.652, 7.408], [-5.626, -13.267, 7.408], [-9.379, -13.267, 7.408], [-5.63, -6.635, 9.267], [-5.63, -1.327, 9.267], [-1.876, -6.635, 9.267], [-1.876, -1.327, 9.267], [-5.63, -11.942, 9.267], [-9.383, -11.942, 9.267], [-5.63, -9.289, 9.267], [-5.63, -3.981, 9.267], [-9.383, -9.289, 9.267], [-1.876, -3.981, 9.267], [-5.63, -14.596, 9.267], [-9.383, -14.596, 9.267], [-7.506, -10.616, 9.267], [-7.506, -5.308, 9.267], [-3.753, -10.616, 9.267], [-3.753, -5.308, 9.267], [-3.753, 0.0, 9.267], [0.0, 0.0, 9.267], [-7.508, -9.314, 11.167], [-7.509, -4.017, 11.17], [-3.753, -9.317, 11.172], [-3.752, -3.992, 11.172], [-7.508, -14.618, 11.159], [-3.756, -14.621, 11.164], [-7.506, -6.627, 11.169], [-7.508, -1.301, 11.171], [-3.756, -6.604, 11.169], [-3.757, -1.307, 11.163], [-7.508, -11.928, 11.157], [-3.756, -11.924, 11.159], [-5.627, -7.967, 11.148], [-5.642, -2.651, 11.157], [-9.393, -7.967, 11.156], [-1.872, -2.651, 11.146], [-5.631, -13.273, 11.136], [-9.389, -13.273, 11.154], [-5.59, -6.627, 12.971], [-5.619, -1.306, 12.982], [-1.912, -6.615, 12.962], [-1.9, -1.309, 12.969], [-5.63, -11.925, 12.944], [-9.388, -11.908, 12.943], [-5.652, -9.311, 12.971], [-5.664, -4.009, 12.954], [-9.368, -9.312, 12.981], [-1.839, -3.997, 12.963], [-5.639, -14.619, 12.945], [-9.386, -14.635, 12.944], [-7.508, -10.642, 13.093], [-7.505, -5.36, 13.086], [-3.756, -10.625, 13.075], [-3.752, -5.266, 13.09], [-7.512, -15.914, 13.094], [-11.266, -15.922, 13.085], [-14.99, -20.239, 15.64], [-11.288, -17.923, 15.274], [-14.942, -15.651, 15.688], [-15.038, -24.656, 15.319], [-18.753, -22.346, 15.613], [-15.061, -29.257, 15.124], [-18.694, -26.93, 15.68], [-16.254, -22.402, 17.362], [-12.476, -20.17, 17.355], [-16.302, -17.907, 17.189], [-16.04, -26.937, 17.127], [-12.548, -24.67, 17.198], [-12.27, -15.627, 17.103], [-20.078, -29.251, 17.101], [-17.257, -20.165, 19.744], [-13.504, -17.89, 19.744], [-9.751, -15.615, 19.744], [-17.257, -24.714, 19.744], [-13.504, -22.44, 19.744], [-17.257, -29.264, 19.744], [-13.504, -26.989, 19.744], [-14.755, -20.165, 21.357], [-11.002, -17.89, 21.357], [-14.755, -15.615, 21.357], [-14.755, -24.714, 21.357], [-18.508, -22.44, 21.357], [-14.755, -29.264, 21.357], [-18.508, -26.989, 21.357], [-16.006, -22.44, 23.755], [-12.253, -20.165, 23.755], [-16.006, -17.89, 23.755], [-16.006, -26.989, 23.755], [-12.253, -24.714, 23.755], [-12.253, -15.615, 23.755], [-19.759, -29.264, 23.755], [-17.257, -20.165, 25.368], [-13.504, -17.89, 25.368], [-9.751, -15.615, 25.368], [-17.257, -24.714, 25.368], [-13.504, -22.44, 25.368], [-17.257, -29.264, 25.368], [-13.504, -26.989, 25.368]]}, "structure_relaxed_by_DFT": {"cell_angstrom": [[-7.506, 0.0, 0.0], [-3.753, -15.923, 0.0], [0.0, 0.0, 30.868]], "elements": ["Si", "Si", "Si", "Si", "Si", "Si", "Si", "Si", "Si", "Si", "Si", "Si", "Co", "Co", "Co", "Co", "Co", "Co", "Si", "Si", "Si", "Si", "Si", "Si", "Si", "Si", "Si", "Si", "Si", "Si", "Co", "Co", "Co", "Co", "Co", "Co", "Si", "Si", "Si", "Si", "Si", "Si", "Si", "Si", "Si", "Si", "Si", "Si", "Co", "Co", "Co", "Co", "Co", "Co", "Si", "Si", "Si", "Si", "Si", "Si", "Si", "Si", "Si", "Si", "Si", "Si", "Co", "Co", "Co", "Co", "Co", "Co", "Si", "Si", "Si", "Si", "Si", "Si", "Si", "Si", "Si", "Si", "Si", "Si", "Co", "Co", "Co", "Co", "Co", "Co", "Bi", "Bi", "Bi", "Bi", "Bi", "Bi", "Bi", "Bi", "Bi", "Bi", "Bi", "Bi", "Bi", "Bi", "Bi", "Bi", "Bi", "Bi", "Bi", "Bi", "Bi", "Bi", "Bi", "Bi", "Bi", "Bi", "Bi", "Bi", "Bi", "Bi", "Bi", "Bi", "Bi", "Bi", "Bi", "Bi", "Bi", "Bi", "Bi", "Bi", "Bi", "Bi"], "positions_angstrom": [[-5.623, -6.621, 5.572], [-5.623, -1.313, 5.572], [-1.87, -6.621, 5.572], [-1.87, -1.313, 5.572], [-5.623, -11.928, 5.572], [-9.376, -11.928, 5.572], [-5.623, -9.295, 5.571], [-5.623, -3.987, 5.571], [-9.376, -9.295, 5.571], [-1.87, -3.987, 5.571], [-5.623, -14.602, 5.571], [-9.376, -14.602, 5.571], [-7.499, -10.612, 5.5], [-7.499, -5.304, 5.5], [-3.746, -10.612, 5.5], [-3.746, -5.304, 5.5], [-7.499, -15.92, 5.5], [-11.252, -15.92, 5.5], [-7.502, -9.299, 7.375], [-7.502, -3.991, 7.375], [-3.749, -9.299, 7.375], [-3.749, -3.991, 7.375], [-7.502, -14.607, 7.375], [-3.749, -14.607, 7.375], [-7.502, -6.62, 7.374], [-7.502, -1.312, 7.374], [-3.749, -6.62, 7.374], [-3.749, -1.312, 7.374], [-7.502, -11.928, 7.374], [-3.749, -11.928, 7.374], [-5.626, -7.959, 7.408], [-5.626, -2.652, 7.408], [-9.379, -7.959, 7.408], [-1.873, -2.652, 7.408], [-5.626, -13.267, 7.408], [-9.379, -13.267, 7.408], [-5.63, -6.635, 9.267], [-5.63, -1.327, 9.267], [-1.876, -6.635, 9.267], [-1.876, -1.327, 9.267], [-5.63, -11.942, 9.267], [-9.383, -11.942, 9.267], [-5.63, -9.289, 9.267], [-5.63, -3.981, 9.267], [-9.383, -9.289, 9.267], [-1.876, -3.981, 9.267], [-5.63, -14.596, 9.267], [-9.383, -14.596, 9.267], [-7.506, -10.616, 9.267], [-7.506, -5.308, 9.267], [-3.753, -10.616, 9.267], [-3.753, -5.308, 9.267], [-3.753, 0.0, 9.267], [0.0, 0.0, 9.267], [-7.503, -9.309, 11.157], [-7.508, -4.008, 11.155], [-3.755, -9.309, 11.162], [-3.751, -3.996, 11.166], [-7.498, -14.614, 11.156], [-3.755, -14.613, 11.15], [-7.505, -6.619, 11.165], [-7.508, -1.303, 11.163], [-3.753, -6.607, 11.157], [-3.749, -1.306, 11.157], [-7.498, -11.924, 11.157], [-3.755, -11.924, 11.146], [-5.629, -7.963, 11.132], [-5.632, -2.654, 11.142], [-9.385, -7.96, 11.134], [-1.876, -2.65, 11.135], [-5.633, -13.269, 11.13], [-9.374, -13.269, 11.146], [-5.578, -6.653, 12.972], [-5.603, -1.324, 12.966], [-1.918, -6.642, 12.969], [-1.901, -1.335, 12.981], [-5.612, -11.943, 12.962], [-9.391, -11.911, 12.937], [-5.659, -9.272, 12.984], [-5.67, -3.988, 12.96], [-9.349, -9.279, 12.97], [-1.828, -3.97, 12.968], [-5.624, -14.591, 12.965], [-9.384, -14.621, 12.94], [-7.5, -10.632, 13.099], [-7.497, -5.347, 13.092], [-3.742, -10.607, 13.063], [-3.744, -5.271, 13.097], [-7.502, -15.909, 13.101], [-11.251, -15.923, 13.072], [-15.014, -20.263, 15.568], [-11.28, -17.87, 15.274], [-14.926, -15.635, 15.684], [-15.045, -24.742, 15.322], [-18.78, -22.344, 15.532], [-15.008, -29.264, 15.151], [-18.693, -26.959, 15.673], [-16.267, -22.458, 17.239], [-12.487, -20.149, 17.241], [-16.268, -17.929, 17.15], [-16.059, -26.977, 17.182], [-12.522, -24.674, 17.157], [-12.268, -15.621, 17.15], [-20.032, -29.263, 17.175], [-17.267, -20.158, 19.644], [-13.514, -17.883, 19.644], [-9.761, -15.608, 19.644], [-17.267, -24.707, 19.644], [-13.514, -22.432, 19.644], [-17.267, -29.257, 19.644], [-13.514, -26.982, 19.644], [-14.765, -20.158, 21.257], [-11.012, -17.883, 21.257], [-14.765, -15.608, 21.257], [-14.765, -24.707, 21.257], [-18.518, -22.432, 21.257], [-14.765, -29.257, 21.257], [-18.518, -26.982, 21.257], [-16.016, -22.432, 23.655], [-12.263, -20.158, 23.655], [-16.016, -17.883, 23.655], [-16.016, -26.982, 23.655], [-12.263, -24.707, 23.655], [-12.263, -15.608, 23.655], [-19.769, -29.257, 23.655], [-17.267, -20.158, 25.268], [-13.514, -17.883, 25.268], [-9.761, -15.608, 25.268], [-17.267, -24.707, 25.268], [-13.514, -22.432, 25.268], [-17.267, -29.257, 25.268], [-13.514, -26.982, 25.268]]}, "work_of_adhesion_is_capped": "The calculated work to part is larger than the metal's own work of cohesion, so the work of adhesion is the latter. The work to part is the interface's, and a margin of under about 0.1 J/m² doesn't settle which would break first.", "run_times": ["search of a film's placings with PET-MAD (132 atoms): 113 s on 16 vCPUs (Intel Xeon).", "r²SCAN+rVV10 relaxation of a slab, 5 runs (42 to 132 atoms): 52 to 264 s each on 16 vCPUs (AMD EPYC)."]}